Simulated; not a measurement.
{"material": "amorphous Sb₃₄As₂₂Se₄₄", "family": "infrared chalcogenide glasses", "design": {"base": "Se", "second": "Sb", "second_percent": 34, "third": "As", "third_percent": 22, "fourth": null, "fourth_percent": 0}, "nominal_atomic_percent": {"As": 22.0, "Sb": 34.0, "Se": 44.0}, "method": "One cell of this glass, which learned potentials quenched from the melt and DFT then relaxed. One cell's values scatter about the glass's. The melts were cooled under a load, which was chosen to bring six trial glasses near their measured densities. So fast a quench leaves more disorder than a real glass has, and the composition may really crystallise or unmix. VASP then calculated the cells in r²SCAN+rVV10 at one k-point, without spin. A cell counts as relaxed if no force is over 0.15 eV/Å. A learned potential proposes how the ions follow a strain or a field, and directions in which it slides are pinned. That can leave one cell's modulus a fifth too high. The moduli are Voigt's averages, an upper bound. Neighbours are counted within 0.4 Å of the sum of their covalent radii but not across four-membered rings, and their means are over the atoms. The mean bond length averages each kind of bond's median. The formation energy is from the elements' crystals and molecules, whose runs had their own cutoff and k-meshes, with no correction. The electrons' responses are plain r²SCAN's. The spectrum is of independent electrons on a finer mesh, with the empty bands raised by HSE06's shift. Tauc's line is fitted where α is 100,000 to 400,000 per cm. The index is at 1550 nm, from that spectrum alone. The index leaves out the defects' absorption, below the Tauc gap or under 0.25 eV in r²SCAN. A nearly gapless cell's index can be a fifth from the others'.", "check_against_measurements": {"summary": "Against measurements on chalcogenide films and glasses, this method's mean error, and its root-mean-square error in a change, were: density 3% low and 4% (32 cases, and 1 with no value); Young's modulus 14% low and 20% (32 cases); index 7% high and 11% (18 cases); dielectric constant κ 4% high and 24% (8 cases, and 2 with no value); Tauc gap 22% low and 29% (27 cases). Over amorphous materials of all sorts, they were 1% high and 2% for 50 bond lengths, and 1% high and 13% for 53 coordination numbers. Between like materials the Tauc gap did no better than predicting no change. There were too few cases to judge dielectric constant κ. No formation energy or thermal conductivity was compared.", "properties": {"density": {"bar": "met", "least_change_taken_as_resolved": "10%"}, "Young's modulus": {"bar": "missed, with an error in a change of 20%, against a bar of 13% and 44% for predicting no change", "least_change_taken_as_resolved": "22%"}, "refractive index": {"bar": "missed, with an error in a change of 11%, against a bar of 3.5% and 22% for predicting no change", "least_change_taken_as_resolved": "13%"}, "mean bond length": {"bar": "missed, with an error in a change of 2.7% among films, against a bar of 2% and 22% for predicting no change", "least_change_taken_as_resolved": "4%"}, "mean coordination number": {"bar": "missed, with an error in a change of 13% (15% among films), against a bar of 10% and 69% for predicting no change", "least_change_taken_as_resolved": "17%"}}, "failed": {"Tauc gap, between like materials": "an error in a change of 29%, against a bar of 9% and 24% for predicting no change"}}, "atoms_in_the_cell": {"As": 22, "Sb": 34, "Se": 44}, "density_g_per_cm3": 5.241, "youngs_modulus_gpa": 24.632, "mean_coordination": 2.72, "mean_bond_length_angstrom": 2.626, "formation_energy_ev_per_atom": -0.073, "bulk_modulus_gpa": 17.822, "shear_modulus_gpa": 9.7, "failures": [], "structure_from_the_learned_potential": {"cubic_cell_side_angstrom": 14.243, "positions_angstrom": {"As": [[12.783, 10.138, 2.173], [7.331, 7.781, 14.127], [7.008, 11.569, 3.984], [4.132, 13.322, 12.624], [8.433, 12.75, 5.6], [5.173, 11.709, 5.66], [4.081, 12.263, 1.048], [5.678, 7.204, 8.696], [6.635, 6.526, 12.135], [2.886, 10.593, 2.487], [7.71, 10.889, 8.057], [2.409, 14.125, 1.31], [2.813, 11.411, 4.799], [5.29, 10.339, 7.681], [12.219, 6.204, 0.801], [8.213, 4.683, 12.693], [6.0, 8.283, 6.507], [9.564, 6.442, 13.874], [0.474, 1.585, 6.713], [1.804, 13.837, 13.189], [4.893, 1.369, 12.424], [11.449, 8.555, 0.839]], "Sb": [[0.668, 6.287, 0.955], [5.077, 1.521, 9.759], [2.299, 4.044, 4.345], [8.655, 9.916, 1.975], [12.667, 9.23, 4.732], [3.313, 7.719, 3.516], [8.051, 7.415, 9.98], [9.93, 5.072, 7.329], [11.331, 2.163, 1.393], [12.816, 14.094, 12.772], [0.367, 1.126, 4.024], [10.681, 1.587, 9.587], [5.268, 9.788, 0.004], [4.246, 2.945, 2.451], [1.325, 2.931, 13.072], [8.424, 13.384, 11.854], [6.174, 4.743, 7.759], [11.263, 11.576, 9.653], [2.476, 7.03, 8.258], [10.799, 13.206, 4.338], [8.703, 2.89, 4.064], [0.755, 12.007, 1.708], [10.773, 11.871, 1.757], [3.628, 7.706, 11.815], [2.157, 4.385, 9.614], [13.003, 6.757, 9.198], [13.929, 12.68, 7.298], [6.102, 13.494, 2.306], [4.89, 0.034, 6.428], [6.554, 6.077, 1.925], [12.865, 3.547, 6.751], [12.452, 8.932, 12.619], [11.876, 5.677, 3.42], [3.068, 12.636, 10.152]], "Se": [[5.753, 8.634, 3.083], [9.59, 4.695, 2.367], [0.638, 3.651, 1.253], [6.161, 3.626, 4.085], [7.412, 0.649, 5.869], [1.297, 5.307, 11.954], [7.062, 3.878, 0.316], [8.333, 4.202, 9.229], [5.521, 12.978, 9.447], [2.513, 9.209, 5.648], [4.0, 0.184, 3.972], [7.158, 1.044, 13.118], [1.732, 8.599, 10.221], [1.182, 11.506, 13.331], [11.222, 11.201, 12.288], [8.627, 0.029, 9.359], [2.599, 2.707, 6.615], [0.385, 6.926, 3.422], [2.221, 12.408, 7.46], [4.033, 5.472, 1.422], [4.68, 4.277, 10.267], [13.553, 10.588, 9.016], [8.171, 10.0, 10.264], [10.78, 7.456, 8.04], [2.882, 8.473, 14.195], [7.984, 5.671, 5.797], [7.519, 11.695, 0.441], [13.153, 2.426, 12.3], [11.058, 1.623, 6.98], [10.587, 7.213, 11.84], [14.102, 12.827, 4.401], [2.52, 0.999, 9.827], [10.573, 7.819, 4.169], [11.238, 11.106, 5.917], [12.548, 13.923, 9.805], [12.927, 4.124, 9.298], [8.276, 9.093, 6.531], [5.01, 9.939, 11.648], [12.291, 2.355, 3.856], [0.135, 6.84, 7.027], [3.829, 5.857, 5.377], [12.975, 0.111, 1.211], [10.314, 0.748, 12.789], [9.17, 0.95, 2.308]]}}, "structure_relaxed_by_dft": {"cubic_cell_side_angstrom": 14.317, "positions_angstrom": {"As": [[12.727, 10.229, 2.153], [7.382, 7.805, 14.011], [7.107, 11.719, 4.273], [4.242, 13.469, 12.888], [8.492, 13.082, 5.812], [5.205, 11.786, 5.833], [4.149, 12.175, 1.337], [5.779, 7.12, 8.629], [6.696, 6.408, 12.005], [2.893, 10.571, 2.71], [7.75, 10.911, 8.104], [2.49, 14.073, 1.466], [2.827, 11.56, 4.982], [5.327, 10.339, 7.805], [12.453, 6.287, 0.874], [8.359, 4.704, 12.678], [6.017, 8.338, 6.495], [9.634, 6.55, 13.845], [0.459, 1.51, 6.852], [1.89, 13.902, 13.433], [4.972, 1.444, 12.447], [11.473, 8.57, 0.79]], "Sb": [[0.861, 6.394, 0.822], [5.157, 1.44, 9.785], [2.246, 4.009, 4.481], [8.415, 9.811, 1.535], [12.334, 9.324, 4.707], [3.345, 7.808, 3.919], [8.179, 7.305, 9.9], [10.086, 5.09, 7.217], [11.329, 2.069, 1.418], [12.815, 14.005, 12.678], [0.378, 1.073, 4.157], [10.747, 1.64, 9.648], [5.315, 9.902, 14.183], [4.233, 3.136, 2.442], [1.329, 2.915, 13.094], [8.333, 13.455, 11.742], [6.279, 4.664, 7.655], [11.15, 11.6, 9.712], [2.477, 7.07, 8.38], [10.673, 13.475, 4.271], [8.701, 2.948, 4.206], [0.763, 12.005, 1.843], [10.849, 12.077, 1.679], [3.509, 7.843, 11.888], [2.202, 4.364, 9.644], [13.064, 6.824, 9.172], [14.013, 12.586, 7.406], [6.043, 13.572, 2.598], [4.894, 0.054, 6.596], [6.732, 6.139, 1.814], [12.999, 3.549, 6.794], [12.569, 9.035, 12.689], [11.863, 5.792, 3.481], [3.352, 12.569, 10.52]], "Se": [[6.139, 9.154, 2.64], [9.824, 4.552, 2.358], [0.811, 3.77, 1.223], [6.2, 3.819, 4.017], [7.336, 0.883, 6.011], [1.315, 5.294, 11.964], [7.22, 3.958, 0.329], [8.469, 4.197, 9.124], [5.765, 12.995, 9.651], [2.276, 9.389, 5.846], [4.055, 0.3, 4.136], [7.233, 1.11, 13.091], [1.595, 8.661, 10.312], [1.16, 11.581, 13.46], [11.178, 11.218, 12.387], [8.667, 0.16, 9.323], [2.611, 2.614, 6.685], [0.876, 7.114, 3.306], [2.148, 12.399, 7.66], [4.167, 5.664, 1.509], [4.782, 4.232, 10.177], [13.358, 10.451, 9.072], [8.311, 9.925, 10.24], [10.911, 7.487, 7.84], [2.885, 8.631, 14.314], [8.081, 5.669, 5.726], [7.449, 11.792, 0.208], [13.176, 2.356, 12.575], [11.165, 1.649, 7.04], [10.75, 7.265, 11.829], [14.11, 12.898, 4.492], [2.634, 0.832, 9.895], [10.322, 7.857, 3.896], [11.009, 11.212, 5.841], [12.542, 13.972, 9.832], [13.017, 4.173, 9.334], [8.27, 9.196, 6.454], [4.946, 10.008, 11.528], [12.433, 2.394, 3.822], [0.22, 6.805, 7.054], [3.67, 5.802, 5.698], [12.715, 14.042, 1.23], [10.353, 0.53, 12.856], [9.138, 0.947, 2.386]]}}, "run_times": ["melt and quench on a learned NEP in LAMMPS, and an anneal on PET-MAD-S 1.6, 6 runs (100 atoms): 1,034 to 1,379 s each on 4 vCPUs (AMD EPYC).", "r²SCAN+rVV10 relaxation in VASP, 6 runs (100 atoms): 827 to 1,968 s each on 16 vCPUs (AMD EPYC).", "r²SCAN response to a field in VASP, 3 runs (100 atoms): 1,358 to 3,159 s each on 16 vCPUs (AMD EPYC, Intel Xeon).", "r²SCAN+rVV10 elastic constants in VASP, 6 runs (100 atoms): 671 to 1,204 s each on 16 vCPUs (AMD EPYC).", "HSE06 levels in VASP, 4 runs (100 atoms): 202 to 236 s each on 16 vCPUs (AMD EPYC).", "r²SCAN optical spectrum in VASP, 4 runs (100 atoms): 449 to 767 s each on 16 vCPUs (AMD EPYC).", "r²SCAN+rVV10 force constants in VASP, 2 runs (100 atoms): 473 to 600 s each on 16 vCPUs (AMD EPYC).", "r²SCAN response to a field in VASP, with no result: 5,511 s on 16 vCPUs (AMD EPYC)."]}